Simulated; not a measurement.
{"formula": "ThCu6", "space_group": "Pnma", "property": "electric field gradients and quadrupole couplings", "method": {"name": "r²SCAN", "program": "dft", "known_error": "In our tests on 74 crystals, 83 quadrupole couplings of various elements lay typically 10% from the measured ones, and within 25% four times in five, though small ones can be far off."}, "notes": ["The gradients are for atoms at rest. Vzz is the tensor's principal value of largest size. A coupling is the size of eQVzz/h, for the isotope's tabulated quadrupole moment Q (Stone, IAEA, INDC(NDS)-0833, 2021). A site's number counts its element's sites in the structure's order.", "Spin–orbit coupling is left out, which can move the gradients at and beside Th. In our tests it moved some heavy elements' by next to nothing, and Bi's in Bi₂Se₃ by over half.", "We haven't compared a gradient at Th with measurement, so the known error doesn't cover it."], "caution": "Some of these results are doubtful; see the notes after them.", "values": {"sites": {"Th": {"Vzz_1e21_V_per_m2": 3.81, "asymmetry": 0.72, "isotope": "229Th", "quadrupole_coupling_size_MHz": 287, "highest_NQR_line_MHz": 79.4}, "Cu1": {"Vzz_1e21_V_per_m2": -5.06, "asymmetry": 0.48, "Vzz_axis": "at 37° to its shortest bond (to Cu)", "isotope": "63Cu", "quadrupole_coupling_size_MHz": 26.9, "highest_NQR_line_MHz": 14.0}, "Cu2": {"Vzz_1e21_V_per_m2": -2.99, "asymmetry": 0.3, "Vzz_axis": "at 34° to its shortest bond (to Cu)", "isotope": "63Cu", "quadrupole_coupling_size_MHz": 15.9, "highest_NQR_line_MHz": 8.08}, "Cu3": {"Vzz_1e21_V_per_m2": -1.04, "asymmetry": 0.93, "Vzz_axis": "towards a neighbouring Cu", "isotope": "63Cu", "quadrupole_coupling_size_MHz": 5.52, "highest_NQR_line_MHz": 3.13}, "Cu4": {"Vzz_1e21_V_per_m2": -4.8, "asymmetry": 0.58, "Vzz_axis": "towards a neighbouring Cu", "isotope": "63Cu", "quadrupole_coupling_size_MHz": 25.6, "highest_NQR_line_MHz": 13.5}, "Cu5": {"Vzz_1e21_V_per_m2": -2.53, "asymmetry": 0.68, "Vzz_axis": "at 41° to its shortest bond (to Cu)", "isotope": "63Cu", "quadrupole_coupling_size_MHz": 13.5, "highest_NQR_line_MHz": 7.23}}}, "structure": {"cell": {"a": 8.041, "b": 5.05, "c": 10.047}, "sites": [["Th", "4c", 0.2389, 0.25, 0.0645], ["Cu", "4c", 0.0989, 0.25, 0.515], ["Cu", "4c", 0.1824, 0.25, 0.7554], ["Cu", "4c", 0.3531, 0.25, 0.3581], ["Cu", "4c", 0.4375, 0.25, 0.599], ["Cu", "8d", 0.064, 0.0047, 0.3092]], "relaxed_in": "r²SCAN", "starting_structure": "a calculated one from the Materials Project"}, "ground_state": {"method": "r²SCAN", "program": "dft", "energy_above_hull_meV_per_atom": 0, "magnetic_order": "none"}, "notes_on_the_results": {"notes": ["At Cu3, a coarser mesh of k-points changes the gradient by 9%.", "By Löwdin's projections, Cu1's d orbitals hold 9.71 electrons, and dxy + dx²−y² − (dxz + dyz)/2 − dz² is −0.03, with z along the axis of Vzz; Cu2's d orbitals hold 9.75 electrons, and dxy + dx²−y² − (dxz + dyz)/2 − dz² is −0.01, with z along the axis of Vzz; Cu4's d orbitals hold 9.70 electrons, and dxy + dx²−y² − (dxz + dyz)/2 − dz² is −0.02, with z along the axis of Vzz. These counts move charge from anions to cations, so they compare only between sites with like neighbours, and to about 0.03 electron. A positive imbalance makes Vzz more positive, but uneven p orbitals, which aren't counted, often outweigh it.", "At Th, a coarser mesh of k-points may change the gradient by up to a quarter, or by 0.04 × 10²¹ V/m² where it is small.", "Where the asymmetry is near 1, Vzz's sign and axis say little.", "The remaining notes are on the crystal's structure and ground state.", "Learned potentials relaxed some other structures of this formula and put them higher, and DFT didn't calculate them, so one may still be lower."]}, "run_times": {"this_property": ["r²SCAN single point with electric field gradients, 2 runs (28 atoms): 29 s (120 k-points) and 66 s (240 k-points) on 16 vCPUs.", "r²SCAN single point (28 atoms, 240 k-points): 48 s on 16 vCPUs (AMD EPYC).", "Together these used 38 vCPU-minutes."]}}